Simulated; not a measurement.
{"formula": "CaPd5", "space_group": "P6/mmm", "property": "electric field gradients and quadrupole couplings", "method": {"name": "r²SCAN", "program": "dft", "known_error": "In our tests on 74 crystals, 83 quadrupole couplings of various elements lay typically 10% from the measured ones, and within 25% four times in five, though small ones can be far off."}, "notes": ["The gradients are for atoms at rest. Vzz is the tensor's principal value of largest size. A coupling is the size of eQVzz/h, for the isotope's tabulated quadrupole moment Q (Stone, IAEA, INDC(NDS)-0833, 2021). A site's number counts its element's sites in the structure's order."], "caution": "Some of these results are doubtful; see the notes after them.", "values": {"sites": {"Ca": {"Vzz_1e21_V_per_m2": 2.57, "asymmetry": 0.0, "Vzz_axis": "along c", "isotope": "43Ca", "quadrupole_coupling_size_MHz": 2.53, "highest_NQR_line_MHz": 0.543}, "Pd1": {"Vzz_1e21_V_per_m2": null}, "Pd2": {"Vzz_1e21_V_per_m2": null}}}, "structure": {"cell": {"a": 5.298, "c": 4.417}, "sites": [["Ca", "1a", 0, 0, 0], ["Pd", "2c", "1/3", "2/3", 0], ["Pd", "3g", 0.5, 0, 0.5]], "relaxed_in": "r²SCAN", "starting_structure": "a calculated one from the Materials Project"}, "ground_state": {"method": "r²SCAN", "program": "dft", "energy_above_hull_meV_per_atom": 8, "magnetic_order": "none"}, "notes_on_the_results": {"notes": ["In 10²¹ V/m², Vzz comes out as −0.64 (asymmetry 0.00) at Pd1 and +1.05 (asymmetry 0.19) at Pd2. That isn't given as a value, since it's what is left of large parts that cancel, on which our codes have disagreed.", "The remaining notes are on the crystal's structure and ground state.", "Learned potentials relaxed some other structures of this formula and put them higher, and DFT didn't calculate them, so one may still be lower."]}, "run_times": {"this_property": ["r²SCAN single point with electric field gradients (6 atoms, 4,864 k-points): 11 s on 16 vCPUs (AMD EPYC).", "r²SCAN single point with electric field gradients (6 atoms, 2,160 k-points): 11 s on 4 vCPUs (AMD EPYC).", "Together these used 3.7 vCPU-minutes."]}}